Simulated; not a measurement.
{"formula": "BaSrMgTeO6", "space_group": "F-43m", "property": "Bader charges", "method": {"name": "r²SCAN, with Bader's analysis of the density", "program": "our DFT code", "known_error": "In our tests on over 100 crystals, our DFT code's and VASP's mean charges of an element differed by 0.01 e in the median, and by about 0.3 e at most, in perchlorates, where our DFT code's match a calculation with all the electrons."}, "notes": ["A Bader charge is not an oxidation state: in a salt it's usually smaller, and in an alloy it also counts how the atoms share the space.", "Our own script averages the atoms' charges, and gives any maximum of the density on a bond between two like atoms of a non-metal or metalloid to those atoms.", "The values leave out spin–orbit coupling.", "The remaining notes are on the crystal's structure and ground state.", "The gap in r²SCAN is typically 20 to 30% too narrow, by our tests."], "structure": {"cell": {"a": 8.035}, "sites": [["Ba", "4a", 0, 0, 0], ["Sr", "4b", 0.5, 0.5, 0.5], ["Mg", "4c", 0.25, 0.25, 0.25], ["Te", "4d", 0.75, 0.75, 0.75], ["O", "24g", 0.5102, 0.25, 0.25]], "relaxed_in": "r²SCAN", "starting_structure": "a calculated one from the Materials Project"}, "values": {"mean_charges_e": {"Ba": 1.58, "Sr": 1.65, "Mg": 1.78, "Te": 3.44, "O": -1.41}, "mean_basin_volumes_Å3": {"Ba": 20.5, "Sr": 16.5, "Mg": 4.6, "Te": 8.1, "O": 13.3}}, "ground_state": {"method": "r²SCAN", "program": "our DFT code", "energy_above_hull_meV_per_atom": 11, "magnetic_order": "none"}, "run_times": {"this_property": ["Our DFT code, r²SCAN single point with Bader charges (10 atoms, 7×7×7 k-mesh): 11 s on 4 vCPUs (AMD EPYC)."]}}